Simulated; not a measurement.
{"formula": "RbTbP4O12", "space_group": "P2_1/c", "property": "refractive index and optical absorption", "method": {"name": "r²SCAN by independent particles, moved to HSE06's gap, without excitons, local fields, phonons or spin–orbit coupling", "program": "our DFT code", "known_error": "We have no test with 4f electrons held in the core, and in our tests on 54 other crystals with direct gaps over 1.2 eV, it missed the refractive index measured below the gap by 3% on average."}, "notes": ["The 4f electrons of Tb are held in the core, so every transition from or to them is missing, and the real crystal can absorb light below these onsets.", "The onsets share the error of HSE06's gap. In our tests on 19 crystals other than halides to which it gave over 6 eV, HSE06 missed the measured gap, mostly an edge of absorption, by 0.65 eV on average, and was usually too narrow.", "The remaining notes are on the crystal's structure and ground state.", "Tb is calculated as trivalent, with its 4f electrons held in the core, so their moment and levels are left out. Its PAW file is pslibrary's, regenerated with an added f projector that was set by agreement with VASP.", "Tb's filled 4f level can really lie above the anions' bands, and narrow the gap greatly.", "The gap in r²SCAN is usually too narrow, unless a real 4f level lies inside it."], "structure": {"cell": {"a": 10.315, "b": 8.901, "c": 12.785, "beta": 124.52}, "sites": [["Rb", "4e", 0.2366, 0.0651, 0.0431], ["Tb", "4e", 0.3158, 0.7276, 0.8171], ["P", "4e", 0.0248, 0.0247, 0.2782], ["P", "4e", 0.1981, 0.609, 0.0235], ["P", "4e", 0.3245, 0.1716, 0.3651], ["P", "4e", 0.3881, 0.0934, 0.7414], ["O", "4e", 0.0376, 0.5478, 0.8992], ["O", "4e", 0.0711, 0.586, 0.7172], ["O", "4e", 0.1339, 0.5934, 0.3033], ["O", "4e", 0.1546, 0.1562, 0.3421], ["O", "4e", 0.162, 0.711, 0.0961], ["O", "4e", 0.2663, 0.0486, 0.5962], ["O", "4e", 0.2778, 0.2089, 0.7543], ["O", "4e", 0.2989, 0.666, 0.9833], ["O", "4e", 0.3694, 0.0295, 0.3322], ["O", "4e", 0.4249, 0.5393, 0.3246], ["O", "4e", 0.4286, 0.243, 0.4916], ["O", "4e", 0.4792, 0.679, 0.7443]], "relaxed_in": "r²SCAN", "starting_structure": "a measured one from the Crystallography Open Database"}, "values": {"refractive_index_at_long_wavelengths": 1.61, "electronic_permittivity": 2.59, "refractive_index_at_589_nm": 1.62, "birefringence_at_long_wavelengths": 0.009, "birefringence_at_589_nm": 0.01, "abbe_number": 80, "onset_of_direct_absorption_at_1_per_μm_eV": 8.27, "onset_above_band_gap_eV": 0.72, "onset_of_direct_absorption_at_10_per_μm_eV": 8.56, "direct_absorption_at_589_nm_per_μm": 0, "efficiency_of_an_ideal_solar_cell_0.5_μm_thick_by_direct_absorption_percent": 0.0}, "ground_state": {"method": "r²SCAN", "program": "our DFT code", "energy_above_hull_meV_per_atom": 0, "magnetic_order_without_4f_moments": "none"}, "notes_on_the_results": {"notes": ["Every transition is moved up by 1.14 eV, which makes the least direct gap 7.57 eV, as in HSE06. That is also its band gap, to within 0.02 eV.", "The transition across r²SCAN's least direct gap, at Γ, is forbidden or nearly so: its Kane energy 2|p|²/m is under 0.01 eV. The first transition at that point whose mean Kane energy is 1 eV or more lies 1.08 eV higher.", "Direct absorption that is under 1 per μm, but can still matter in a thick piece, begins at the least direct gap of 7.57 eV.", "Some polarisation reaches 1 per μm at 8.13 eV, and at 8.31 eV all of them do, a spread of 0.18 eV. The first polarisation lies perpendicular to the bc plane and the last at 19° from c, 70° apart.", "Up to 15 eV, the mean ε₂, smoothed by 0.1 eV, has a peak of 3.2 at 10.9 eV."]}, "run_times": {"this_property": ["Our DFT code, HSE06 single point with band energies (72 atoms, 8 k-points, bands at 5 k-points): 5.3 min on 32 vCPUs (AMD EPYC).", "Our DFT code, r²SCAN single point with independent-particle optics (72 atoms, 24 k-points, 12-point k-mesh for the optics, 467 bands, k·p interpolation between the k-points): 96 s on 16 vCPUs (Intel Xeon).", "Our DFT code, r²SCAN single point with independent-particle optics (72 atoms, 24 k-points, 1 k-point for the optics, 164 empty bands): 90 s on 16 vCPUs (Intel Xeon).", "Together these used 3.7 vCPU-hours."]}}